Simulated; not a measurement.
{"formula": "Ag3TaS4", "space_group": "P-43m", "property": "phonon spectrum", "method": {"name": "harmonic phonons by finite displacements in r²SCAN+rVV10", "program": "The DFT code for the forces and phonopy 4.13 for the interpolation, with our own scripts for the force constants and sums", "known_error": "In our tests of r²SCAN on insulators without moments, the highest optical frequency at Γ, without any longitudinal shift, was typically 1.3% from the measured one (91 crystals) and the entropy at 298 K 1.2% (62), with nine in ten within about 6 and 4%, but one soft polar mode was 30% too low."}, "notes": ["The force constants are from frozen waves at 5 distinct wavevectors, on a superlattice that is at least 17 Å across.", "The LO–TO splitting is from Born charges and ε∞ found by perturbation theory with r²SCAN.", "The sums over the modes are given whether or not the crystal survives to each temperature, and leave out anharmonicity and thermal expansion.", "An instability between the calculated wavevectors could be missed, as could a weak one to a uniform strain.", "The Debye temperature is that of a Debye spectrum with the same mean frequency, and can lie far from the usual one, which rests on the sound waves.", "The dispersion's lines are in the reciprocal axes of the conventional cell, and run from Γ up to the wave that doubles the primitive cell. A point with * is interpolated, which is least sure for the lowest branches, and can make a real mode imaginary. At ζ = 0 the longitudinal modes have their shift for that direction.", "The values leave out spin–orbit coupling.", "The remaining notes are on the crystal's structure and ground state.", "r²SCAN+rVV10 puts Cu's and Ag's filled d levels too high, so such a compound's gap is typically 0.6 to 1.1 eV too narrow, and can close."], "caution": "Some of these results are doubtful; see the notes after them.", "structure": {"cell": {"a": 6.015}, "sites": [["Ag", "3c", 0, 0.5, 0.5], ["Ta", "1b", 0.5, 0.5, 0.5], ["S", "4e", 0.2762, 0.2762, 0.2762]], "relaxed_in": "r²SCAN+rVV10", "starting_structure": "a calculated one, made by putting other elements into a structure from the Materials Project or the Crystallography Open Database and relaxing it with the learned potential PET-OMat"}, "values": {"has_imaginary_modes": null, "highest_frequency_cm-1": 397, "optical_frequencies_at_gamma_cm-1": [37, 37, 37, 94, 94, 94, 124, 124, 124, 223, 223, 223, 259, 259, 259, 274, 274, 373, 373, 373, 397], "frequencies_at_zone_boundary_cm-1": {"M": [11, 34, 38, 38, 62, 62, 96, 96, 109, 109, 119, 125, 206, 220, 220, 267, 267, 268, 269, 269, 375, 379, 379, 397], "R": [16, 16, 16, 64, 64, 64, 95, 95, 112, 112, 112, 129, 211, 211, 211, 266, 266, 271, 271, 271, 381, 381, 381, 396], "X": [19, 19, 37, 37, 41, 61, 94, 94, 107, 109, 124, 124, 215, 215, 228, 261, 264, 264, 272, 272, 373, 373, 382, 397]}, "dispersion_cm-1": {"(ζ, 0, 0)": {"ζ = 0": [0, 0, 0, 37, 37, 37, 94, 94, 94, 124, 124, 124, 223, 223, 223, 259, 259, 261, 274, 274, 373, 373, 383, 397], "ζ = 1/8*": [8, 8, 23, 37, 37, 38, 94, 94, 95, 123, 124, 124, 221, 221, 223, 260, 260, 261, 274, 274, 373, 373, 383, 397], "ζ = 1/4*": [14, 14, 37, 37, 40, 43, 94, 94, 97, 120, 124, 124, 219, 219, 225, 261, 262, 262, 273, 273, 373, 373, 383, 397], "ζ = 3/8*": [18, 18, 37, 37, 41, 57, 94, 94, 102, 115, 124, 124, 216, 216, 227, 261, 263, 263, 272, 272, 373, 373, 382, 397], "ζ = 1/2": [19, 19, 37, 37, 41, 61, 94, 94, 107, 109, 124, 124, 215, 215, 228, 261, 264, 264, 272, 272, 373, 373, 382, 397]}, "(ζ, ζ, 0)": {"ζ = 0": [0, 0, 0, 37, 37, 37, 94, 94, 94, 124, 124, 124, 223, 223, 223, 259, 259, 261, 274, 274, 373, 373, 383, 397], "ζ = 1/8*": [11, 20, 27, 37, 37, 39, 94, 94, 95, 122, 124, 124, 220, 222, 222, 260, 261, 261, 274, 274, 373, 374, 383, 397], "ζ = 1/4*": [21, 29, 37, 40, 43, 48, 95, 95, 99, 117, 123, 124, 214, 221, 221, 263, 263, 264, 272, 272, 374, 375, 381, 397], "ζ = 3/8*": [20, 29, 38, 40, 56, 59, 96, 96, 105, 111, 121, 125, 208, 220, 220, 266, 266, 267, 270, 270, 375, 378, 380, 397], "ζ = 1/2": [11, 34, 38, 38, 62, 62, 96, 96, 109, 109, 119, 125, 206, 220, 220, 267, 267, 268, 269, 269, 375, 379, 379, 397]}, "(ζ, ζ, ζ)": {"ζ = 0": [0, 0, 0, 37, 37, 37, 94, 94, 94, 124, 124, 124, 223, 223, 223, 259, 259, 261, 274, 274, 373, 373, 383, 397], "ζ = 1/8*": [21, 21, 31, 36, 39, 39, 94, 94, 96, 122, 122, 125, 221, 221, 221, 261, 261, 262, 273, 273, 374, 374, 383, 397], "ζ = 1/4": [30, 30, 31, 47, 47, 52, 95, 95, 101, 118, 118, 127, 217, 217, 217, 265, 265, 266, 271, 271, 376, 376, 382, 397], "ζ = 3/8*": [23, 24, 24, 59, 59, 61, 96, 96, 108, 113, 113, 128, 213, 213, 213, 267, 267, 270, 270, 270, 379, 379, 381, 397], "ζ = 1/2": [16, 16, 16, 64, 64, 64, 95, 95, 112, 112, 112, 129, 211, 211, 211, 266, 266, 271, 271, 271, 381, 381, 381, 396]}}, "density_of_states": {"bin_width_cm-1": 20, "percent_of_modes": [2, 13, 8, 2, 9, 9, 7, 0, 0, 0, 9, 3, 0, 21, 0, 0, 0, 0, 8, 8]}, "mean_frequency_cm-1": 183, "mean_frequency_by_element_cm-1": {"Ag": 83, "Ta": 151, "S": 267}, "debye_temperature_of_the_mean_frequency_K": 352, "widest_gap_cm-1": 99, "branch_groups": [{"branches": 6, "range_cm-1": [0, 64], "kinetic_energy_percent": {"Ag": 76, "S": 13, "Ta": 10}}, {"branches": 6, "range_cm-1": [94, 129], "kinetic_energy_percent": {"Ag": 63, "Ta": 29}}, {"branches": 3, "range_cm-1": [206, 228], "kinetic_energy_percent": {"S": 89, "Ag": 11}}, {"branches": 5, "range_cm-1": [259, 274], "kinetic_energy_percent": {"S": 92}}, {"branches": 3, "range_cm-1": [373, 383], "kinetic_energy_percent": {"S": 80, "Ta": 19}}, {"branches": 1, "range_cm-1": [397, 397], "kinetic_energy_percent": {"S": 99}}], "zero_point_energy_meV_per_atom": 34.1, "vibrational_free_energy_meV_per_atom": {"50 K": 32, "100 K": 26, "200 K": 3, "298 K": -30, "600 K": -175, "1000 K": -425}, "vibrational_entropy_J_per_K_mol_atoms": {"50 K": 7.6, "100 K": 15.8, "200 K": 28.3, "298 K": 37.0, "600 K": 53.6, "1000 K": 66.2}, "isochoric_heat_capacity_J_per_K_mol_atoms": {"50 K": 8.9, "100 K": 14.9, "200 K": 20.8, "298 K": 22.8, "600 K": 24.4, "1000 K": 24.7}, "isochoric_specific_heat_at_298_K_J_per_g_K": 0.289, "mean_on_site_force_constant_N_per_m": {"Ag": 66, "Ta": 387, "S": 152}, "rms_displacement_along_one_axis_at_298_K_Å": null, "rms_displacement_along_one_axis_at_0_K_Å": null}, "ground_state": {"method": "r²SCAN+rVV10", "program": "dft", "energy_above_hull_meV_per_atom": 34, "magnetic_order": "none"}, "notes_on_the_results": {"notes": ["The optical frequencies at Γ are without the shift of the longitudinal modes, which takes none above the highest.", "The zone's boundary is listed only where a wave doubles the cell. The softest mode there has 85% of its kinetic energy on Ag and 15% on S. Ag moves furthest.", "A mode at Γ or on the zone's boundary is too soft, beside the calculation's noise, to be sure of its frequency or that it's real, so the displacements are unsettled and may be far off, and the sums at 50 to 200 K are less sure than the rest."]}, "run_times": {"this_property": ["r²SCAN+rVV10 single point (8 atoms, 128 k-points): 12 s on 4 vCPUs (AMD EPYC).", "r²SCAN+rVV10 single point, 21 runs: from 9 s (8 atoms, 128 k-points) to 42 s (32 atoms, 32 k-points) on 16 vCPUs (AMD EPYC), summing to 7.2 min.", "r²SCAN DFPT permittivity and Born charges with their ground state (8 atoms, 5×5×5 k-mesh, further k-points of its own for the field's response): 20 s on 4 vCPUs (AMD EPYC).", "phonopy, phonon spectrum and thermal properties from given force constants (8 atoms): 2 s on 4 vCPUs (AMD EPYC).", "phonopy, phonon density of states from given force constants (8 atoms): 2 s on 4 vCPUs (AMD EPYC).", "phonopy, phonon dispersion from given force constants (8 atoms): 2 s on 4 vCPUs (AMD EPYC).", "Together these used 2.0 vCPU-hours."]}}